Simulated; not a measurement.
{"formula": "Ag3(AsF6)F2", "space_group": "C222", "property": "refractive index and optical absorption", "method": {"name": "r²SCAN+rVV10 by independent particles, moved to HSE06's gap, without excitons, local fields, phonons or spin–orbit coupling", "program": "dft", "known_error": "In our tests on 54 crystals with direct gaps over 1.2 eV, it missed the refractive index measured below the gap by 3% on average, while Abbe numbers were about a quarter too high, and absorption near the edge was often only half the measured."}, "notes": ["The onsets share the error of HSE06's gap. In our tests on 80 compounds of Cu or Ag, HSE06 missed the measured gap by 0.35 eV on average, and was usually too narrow.", "The remaining notes are on the crystal's structure and ground state.", "r²SCAN+rVV10 puts Cu's and Ag's filled d levels too high, so such a compound's gap is typically 1 to 2 eV too narrow, and can close."], "caution": "The crystal's structure or ground state is in some doubt; see the notes after the results.", "structure": {"cell": {"a": 5.599, "b": 7.609, "c": 8.836}, "sites": [["Ag", "2a", 0, 0, 0], ["Ag", "4k", 0.25, 0.25, 0.7956], ["As", "2d", 0, 0, 0.5], ["F", "4g", 0, 0.2781, 0], ["F", "4h", 0, 0.2266, 0.5], ["F", "8l", 0.2197, -0.0043, 0.6409]], "relaxed_in": "r²SCAN+rVV10", "starting_structure": "a calculated one from the Alexandria database"}, "values": {"refractive_index_at_long_wavelengths": 1.59, "electronic_permittivity": 2.54, "refractive_index_at_589_nm": 1.62, "refractive_index_at_589_nm_by_polarisation": {"along a": 1.61, "along b": 1.61, "along c": 1.63}, "birefringence_at_long_wavelengths": 0.028, "birefringence_at_589_nm": 0.023, "abbe_number": 28, "onset_of_direct_absorption_at_1_per_μm_eV": 3.32, "onset_above_band_gap_eV": 0.2, "onset_of_direct_absorption_at_10_per_μm_eV": 5.46, "direct_absorption_at_589_nm_per_μm": 0, "efficiency_of_an_ideal_solar_cell_0.5_μm_thick_by_direct_absorption_percent": 2.2}, "ground_state": {"method": "r²SCAN+rVV10", "program": "dft", "energy_above_hull_meV_per_atom": 116, "magnetic_order": "none"}, "notes_on_the_results": {"notes": ["Every transition is moved up by 1.43 eV, which makes the least direct gap 3.11 eV, as in HSE06. That is also its band gap.", "The transition across r²SCAN+rVV10's least direct gap, at Γ, is weak: its Kane energy 2|p|²/m is 0.09 eV, as a mean over polarisations (0.27 along a, 0.00 along b and 0.00 along c). No transition at that point up to 3.0 eV higher has a mean Kane energy of 1 eV.", "Some polarisation reaches 1 per μm at 3.14 eV, and at 3.99 eV all of them do, a spread of 0.84 eV. By axis, it is first reached at 3.14 eV along a, 3.99 eV along b and 3.73 eV along c.", "Up to 10 eV, the mean ε₂, smoothed, has peaks of 1.3 at 7.3 eV, 1.7 at 8.3 eV, 1.8 at 9.1 eV and 1.8 at 9.6 eV.", "Sunlight (AM1.5G) offers 1.3 mA/cm² above the band gap of 3.11 eV, of which a film 500 nm thick on a mirror, with no reflection at its front, absorbs 0.9. With only the radiative loss of a perfect absorber with that gap, a film's efficiency would be 2.2%.", "The remaining notes are on the crystal's structure and ground state.", "The crystal's relaxation moved far from the starting structure.", "The crystal's strongest bonds, judged by their lengths, formed layers before its relaxation, and now form a three-dimensional network."]}, "run_times": {"this_property": ["HSE06 single point with band energies (12 atoms, 63 k-points, bands at 7 k-points): 40 s on 16 vCPUs (AMD EPYC).", "r²SCAN+rVV10 single point with independent-particle optics, 2 runs (12 atoms, 96 k-points): 23 s (1 k-point for the optics, 19 empty bands) and 4.0 min (40 empty bands) on 4 vCPUs (AMD EPYC).", "Together these used 28 vCPU-minutes."]}}